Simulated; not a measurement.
{"formula": "Na3Ca2RhO6", "space_group": "C2/m", "property": "relaxed structure and formation energy", "method": {"name": "r²SCAN", "program": "dft", "known_error": "On oxides and halides in our tests, it missed measured formation enthalpies by 0.07 eV per atom and volumes by 1% on average. Its competing phases and elements may have used any of our builds. Put on one zero, their energies agreed within 0.13 meV per atom in nine of ten, but about one magnetic run in fifty ended in another state."}, "notes": ["A learned potential took the relaxation's first steps, and DFT finished it. No distortion of lower symmetry was looked for, except any that an order of spins or orbitals brings, so the crystal may be unstable against one.", "The hull is built from a list of measured and predicted phases of these elements, in the same method. Most of those were relaxed by a learned potential and then loosely by DFT, which in a few left the potential's cell as it was.", "In our tests the cohesive energies of 22 transition metals missed by 0.4 eV per atom on average, and a compound carries its elements' errors in proportion.", "A label such as Na1 counts that element's sites, in the structure's order.", "The formation energy is relative to bcc Na, fcc Ca, fcc Rh and O₂ molecules.", "Our list of phases has no other structure of this formula, so none was compared.", "Its gap is called direct or indirect in the zone of the magnetic cell, which is twice as large as the crystal's primitive cell and folds its bands.", "The calculation leaves out spin–orbit coupling, which is strong on Rh, and can change or remove the moments, and with them the order and any gap.", "r²SCAN can choose the wrong magnetic order, or give one to a crystal that really has none."], "caution": "Some of these results are doubtful; see the notes after them.", "structure": {"cell": {"a": 5.652, "b": 9.797, "c": 5.721, "beta": 109.16}, "sites": [["Na", "2a", 0, 0, 0], ["Na", "4g", 0, 0.337, 0], ["Ca", "4h", 0, 0.1694, 0.5], ["Rh", "2d", 0, 0.5, 0.5], ["O", "4i", 0.2849, 0, 0.7027], ["O", "8j", 0.2214, 0.3525, 0.7185]], "relaxed_in": "r²SCAN", "before_relaxation": {"source": "a calculated one from the Alexandria database", "space_group": "C2/m", "cell": {"a": 5.717, "b": 9.92, "c": 5.822, "beta": 109.16}, "sites": [["Na", "2a", 0, 0, 0], ["Na", "4g", 0, 0.3414, 0], ["Ca", "4h", 0, 0.1678, 0.5], ["Rh", "2d", 0, 0.5, 0.5], ["O", "4i", 0.2763, 0, 0.7063], ["O", "8j", 0.218, 0.3532, 0.7152]]}}, "values": {"formation_energy_eV_per_atom": -1.99, "energy_above_hull_meV_per_atom": 16, "cohesive_energy_eV_per_atom": 4.48, "band_gap_eV": 0.39, "gap_is_direct": true, "least_direct_gap_eV": 0.39, "density_g_per_cm3": 3.86, "volume_Å3_per_atom": 12.47, "magnetic_order": "antiferromagnetic", "kind_of_order_is_decided_in_this_method": true, "net_moment_μB_per_formula_unit": 0.0, "dimensions_of_bonding": 3, "is_polar": false, "nearest_neighbours_Å": {"Rh–O": 1.94, "Ca–O": 2.31, "Na–O": 2.34}, "neighbours": {"Na1": "6 O (4 at 2.34 and 2 at 2.70 Å) [NaO₆ octahedron, uneven bonds, angles 76 to 104°]", "Na2": "6 O (2 at 2.35, 2 at 2.36 and 2 at 2.62 Å) [NaO₆ octahedron, uneven bonds, angles 74 to 101°]", "Ca": "6 O (2 at 2.31, 2 at 2.32 and 2 at 2.34 Å) [CaO₆ octahedron, angles 74 to 98°]", "Rh": "6 O (2 at 1.94 and 4 at 2.05 Å) [RhO₆ octahedron]", "O1": "1 Rh at 1.94 Å, 2 Ca at 2.34 Å and 3 Na (2 at 2.36 and 1 at 2.70 Å)", "O2": "1 Rh at 2.05 Å, 2 Ca at 2.31 and 2.32 Å and 3 Na (1 at 2.34, 1 at 2.35 and 1 at 2.62 Å)"}, "shortest_distances_of_other_pairs_Å": {"Na–Na": 3.19, "Ca–Ca": 3.24, "Ca–Rh": 3.24, "Na–Rh": 3.28, "Na–Ca": 3.3}, "lowest_mixture_of_other_formulas": [{"formula": "Na3RhO4", "space_group": "C2/m", "share_of_atoms": 0.667, "formation_energy_eV_per_atom": -1.4, "structure_is_from": "our own calculations"}, {"formula": "CaO", "space_group": "Fm-3m", "share_of_atoms": 0.333, "formation_energy_eV_per_atom": -3.219, "structure_is_from": "the Materials Project"}], "energy_above_that_mixture_meV_per_atom": 16}, "notes_on_the_results": {"notes": ["Through its 6 O, each Na shares edges with 6 Na, 4 Ca and 2 Rh, and corners with 4 Ca and 2 Rh. Through its 6 O, Ca shares edges with 6 Na, 3 Ca and 3 Rh, and corners with 6 Na. Through its 6 O, Rh shares edges with 6 Na and 6 Ca, and corners with 6 Na.", "Without a U, the gap in r²SCAN of a compound with moments on an open d shell can be several times too narrow."]}, "run_times": {"relaxation_and_ground_state": ["The learned potential PET-MAD, first guess at the structure, which DFT may not use (12 atoms): 13 s on 4 vCPUs (AMD EPYC).", "r²SCAN single point, 6 runs (12 atoms): from 8 s (5×5×5 k-mesh, light settings) to 18 s (4×4×4 k-mesh, spin-polarised) on 4 vCPUs (AMD EPYC), summing to 91 s.", "r²SCAN single point, 10 runs (spin-polarised): from 8 s (12 atoms, 180 k-points, light settings) to 20 s (12 atoms, 294 k-points) on 16 vCPUs, summing to 1.9 min.", "r²SCAN relaxation (12 atoms, 294 k-points, spin-polarised, 7 steps): 31 s on 16 vCPUs (AMD EPYC).", "r²SCAN single point with band energies, 2 runs (24 atoms, 147 k-points, spin-polarised): 31 s (bands at 74 k-points) and 48 s (bands at 153 k-points) on 16 vCPUs (AMD EPYC).", "Together these used 67 vCPU-minutes."]}}